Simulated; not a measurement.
{"formula": "Y3FeIn3Ge2", "space_group": "P-62m", "property": "relaxed structure and formation energy", "method": {"name": "r²SCAN", "program": "dft", "known_error": "On magnetic metals in our tests, it missed measured formation enthalpies by 0.08 eV per atom and volumes by 2% on average. Its competing phases and elements may have used any of our builds. Put on one zero, their energies agreed within 0.13 meV per atom in nine of ten, but about one magnetic run in fifty ended in another state."}, "notes": ["A learned potential took the relaxation's first steps, and DFT finished it. No distortion of lower symmetry was looked for, except any that an order of spins or orbitals brings, so the crystal may be unstable against one.", "The hull is built from a list of measured and predicted phases of these elements, in the same method. Most of those were relaxed by a learned potential and then loosely by DFT, which in a few left the potential's cell as it was.", "In our tests the cohesive energies of 22 transition metals missed by 0.4 eV per atom on average, and a compound carries its elements' errors in proportion.", "The states at the Fermi level are averaged over about 0.1 eV.", "Our list of phases has no other structure of this formula, so none was compared.", "r²SCAN puts the magnetic metals Cr, Fe and Co too low in energy beside many of their compounds, so one that has been made can seem unstable, most of all where that element is among its competing phases. In our tests, the formation energies of CoSb, Co₂P, Zr₂Co, HfCo₂, FeGe, FeSi and Cr₃Si lay about 0.1 to 0.2 eV per atom above measured ones, but those of Pt's alloys with Cr or Fe (CrPt₃, FePt, FePt₃ and Fe₃Pt) lay about as far below.", "r²SCAN can give a metal moments that are too large, or that the real one lacks, and can choose the wrong order."], "values": {"formation_energy_eV_per_atom": -0.599, "energy_above_hull_meV_per_atom": 70, "cohesive_energy_eV_per_atom": 4.15, "band_gap_eV": 0.0, "states_at_fermi_level_per_eV_per_atom": 0.32, "unenhanced_sommerfeld_coefficient_mJ_per_K2_per_mol_of_atoms": 0.75, "density_g_per_cm3": 6.83, "volume_Å3_per_atom": 21.95, "magnetic_order": "antiferromagnetic", "kind_of_order_is_decided_in_this_method": true, "net_moment_μB_per_formula_unit": 0.0, "dimensions_of_bonding": 3, "is_polar": false, "nearest_neighbours_Å": {"Fe–In": 2.75, "In–Ge": 2.85, "Y–Fe": 2.98}, "neighbours": {"Y": "1 Fe at 2.98 Å, 4 Ge at 3.07 Å and 6 In at 3.35 Å", "Fe": "6 In at 2.75 Å and 3 Y at 2.98 Å", "In": "2 Fe at 2.75 Å, 2 Ge at 2.85 Å, 2 In at 3.04 Å and 6 Y at 3.35 Å", "Ge": "3 In at 2.85 Å and 6 Y at 3.07 Å"}, "shortest_distances_of_other_pairs_Å": {"Y–Y": 3.86}, "lowest_mixture_of_other_formulas": [{"formula": "YGe", "space_group": "Cmcm", "share_of_atoms": 0.444, "formation_energy_eV_per_atom": -0.977, "structure_is_from": "the Materials Project"}, {"formula": "YIn3", "space_group": "Pm-3m", "share_of_atoms": 0.444, "formation_energy_eV_per_atom": -0.528, "structure_is_from": "the Materials Project"}, {"formula": "Fe", "share_of_atoms": 0.111}], "energy_above_that_mixture_meV_per_atom": 70}, "structure": {"cell": {"a": 7.337, "c": 4.237}, "sites": [["Y", "3f", 0.406, 0, 0], ["Fe", "1a", 0, 0, 0], ["In", "3g", 0.7604, 0, 0.5], ["Ge", "2d", "1/3", "2/3", 0.5]], "relaxed_in": "r²SCAN", "before_relaxation": {"source": "a calculated one from the Alexandria database", "space_group": "P-62m", "cell": {"a": 7.327, "c": 4.239}, "sites": [["Y", "3f", 0.4029, 0, 0], ["Fe", "1a", 0, 0, 0], ["In", "3g", 0.7616, 0, 0.5], ["Ge", "2d", "1/3", "2/3", 0.5]]}}, "notes_on_the_results": {"notes": ["The formation energy is relative to hcp Y (ferromagnetic in r²SCAN, unlike the real metal; the moments lower that metal by about 40 meV per Y atom), ferromagnetic bcc Fe, tetragonal In and diamond Ge."]}, "run_times": {"relaxation_and_ground_state": ["The learned potential PET-OMat, first guess at the structure, which DFT may not use (9 atoms): 8 s on 4 vCPUs (AMD EPYC).", "r²SCAN single point, 6 runs (9 atoms, spin-polarised): from 41 s (96 k-points) to 1.7 min (588 k-points) on 4 vCPUs (AMD EPYC), summing to 6.0 min.", "r²SCAN single point (18 atoms, 5×5×5 k-mesh, spin-polarised, light settings): 19 s on 16 vCPUs (AMD EPYC).", "r²SCAN relaxation (9 atoms, 225 k-points, spin-polarised, 6 steps): 64 s on 16 vCPUs (AMD EPYC).", "r²SCAN single point (9 atoms, 225 k-points, light settings): 9 s on 4 vCPUs (AMD EPYC).", "r²SCAN single point, 3 runs (18 atoms, spin-polarised): from 13 s (294 k-points) to 45 s (162 k-points, light settings) on 16 vCPUs (AMD EPYC), summing to 1.7 min.", "r²SCAN relaxation (18 atoms, 5×5×5 k-mesh, spin-polarised, 4 steps): 22 s on 16 vCPUs (AMD EPYC).", "r²SCAN single point with band energies (18 atoms, 294 k-points, bands at 72 k-points, spin-polarised): 49 s on 16 vCPUs (AMD EPYC).", "Together these used 93 vCPU-minutes."]}}